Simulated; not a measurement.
{"material": "amorphous Si₈₃N₁₇ at 2.543 g/cm³", "nominal_atomic_percent": {"N": 17.0, "Si": 83.0}, "how_its_cells_were_made": "Learned potentials (NEPs) cooled 6 melts of about 100 atoms (starting temperature 2600 to 3100 K) at 5.4 to 84 K/ps, at the stated density. Of several coolings of each, the amorphous one of lowest energy was annealed by the learned potential PET-MAD. The amorphous ones were 6 from NEP89. VASP, in r²SCAN+rVV10 without spin, then relaxed each glass's atoms at 0 K. Springs hindered gas molecules from forming while it was hot. The density is an input. So fast a quench leaves far more dangling bonds than a real film has, and the composition may really crystallise or unmix.", "cell": "Number 5 of 6. One cell's values scatter about the glass's.", "atoms_in_the_cell": {"N": 18, "Si": 85}, "structure": {"method": "A learned potential's quench, last relaxed in r²SCAN+rVV10 by our DFT code.", "cubic_cell_side_angstrom": 11.989, "positions_angstrom": {"N": [[1.72, 9.74, 0.29], [11.9, 10.02, 7.53], [11.9, 10.59, 2.43], [5.37, 6.13, 1.07], [2.72, 9.63, 7.41], [0.98, 7.47, 8.01], [3.73, 6.96, 7.58], [10.48, 9.21, 0.47], [1.81, 11.04, 9.56], [9.14, 10.96, 2.6], [10.79, 11.06, 4.93], [11.69, 11.52, 11.76], [2.74, 8.45, 9.94], [8.24, 0.23, 5.17], [11.93, 9.11, 10.16], [1.54, 0.2, 6.79], [10.1, 8.34, 3.08], [3.43, 4.15, 0.68]], "Si": [[7.88, 0.44, 10.34], [9.54, 11.9, 4.04], [2.91, 5.33, 11.43], [6.29, 3.65, 10.55], [0.27, 4.18, 1.24], [9.0, 10.55, 9.57], [6.53, 9.46, 6.65], [9.64, 7.46, 8.21], [3.44, 3.84, 5.94], [1.45, 2.2, 10.6], [6.08, 8.54, 8.84], [4.42, 8.65, 10.46], [5.24, 6.42, 8.3], [11.79, 5.11, 5.22], [4.64, 4.32, 3.83], [8.68, 5.5, 2.02], [0.48, 5.65, 3.02], [9.12, 5.36, 7.32], [0.83, 11.08, 1.04], [10.36, 9.77, 2.12], [4.43, 4.78, 9.73], [6.79, 6.94, 1.71], [2.17, 2.95, 0.72], [9.84, 3.88, 9.02], [2.06, 7.36, 2.97], [10.79, 10.2, 11.04], [10.61, 2.55, 1.23], [3.06, 6.09, 6.2], [11.45, 1.22, 11.39], [10.56, 6.84, 2.26], [3.62, 3.27, 8.17], [5.79, 11.49, 3.36], [0.55, 5.77, 11.48], [8.71, 1.66, 6.11], [0.29, 10.6, 4.13], [11.68, 8.56, 8.5], [5.29, 1.81, 3.77], [6.83, 7.32, 3.97], [6.66, 0.67, 0.38], [9.05, 7.03, 10.46], [2.52, 0.75, 1.54], [6.63, 5.08, 4.72], [4.38, 1.08, 8.3], [2.61, 8.09, 8.24], [3.88, 10.19, 3.1], [8.52, 4.0, 3.86], [0.0, 4.5, 9.61], [1.34, 3.17, 8.39], [10.28, 0.81, 7.61], [9.81, 1.62, 9.74], [10.51, 10.69, 6.67], [2.12, 11.72, 5.14], [7.52, 10.98, 1.91], [5.01, 8.73, 4.74], [2.11, 3.35, 4.11], [6.65, 11.55, 5.54], [10.14, 2.19, 3.6], [8.77, 3.78, 0.55], [8.36, 4.8, 10.51], [0.42, 1.57, 6.95], [2.84, 8.75, 1.27], [0.89, 6.82, 6.36], [3.05, 1.29, 3.73], [9.59, 5.65, 5.09], [6.6, 2.96, 0.81], [3.95, 6.62, 4.15], [2.97, 9.61, 5.68], [1.57, 9.59, 10.54], [1.48, 10.8, 7.83], [0.01, 2.8, 4.98], [8.86, 8.98, 6.59], [6.77, 5.08, 7.03], [7.7, 8.87, 10.5], [6.91, 9.08, 0.69], [6.44, 1.77, 9.15], [1.13, 8.51, 4.75], [4.21, 7.06, 0.14], [2.9, 0.35, 9.99], [4.91, 4.48, 1.54], [6.89, 2.74, 7.09], [4.76, 9.93, 0.38], [5.29, 1.39, 6.1], [10.77, 7.5, 0.05], [9.09, 7.89, 4.47], [4.28, 0.17, 0.03]]}}, "density": {"method": "It's an input.", "g_per_cm3": 2.54}, "pressure": {"method": "The static pressure at that density, in r²SCAN+rVV10 by our DFT code.", "known_error": "It was within 1.5 GPa of VASP's in 19 films. It depends on the quench, and isn't a prediction of a deposited film's stress.", "gpa": 1.2}, "thermal_conductivity": {"method": "Calculated by the harmonic theory of Allen and Feldman, in r²SCAN+rVV10 without spin, by our plane-wave PAW DFT code. That relaxed the cell's atoms again at its volume, to 0.003 eV/Å, and found its force constants by perturbation theory, at 500 eV and the k-point (¼, ¼, ¼). They were interpolated to 4×4×4 wavevectors. The long-ranged forces of the Born charges are left out in this cell, where the filled and empty levels at that k-point, which may be a defect's, lie within 0.5 eV, and the levels there are smeared by 0.05 eV. A mode's diffusivity sums its couplings to the others by the heat flux, and we gave that sum's delta function a Gaussian's standard deviation of 1.2 meV, which is four spacings of the lower half of the modes. The modes have Bose–Einstein statistics, and the structure is frozen at every temperature. Anharmonicity, the long free paths of sound waves, any electrons' heat and a film's interfaces are left out.", "known_error": "It failed its check, and can read far too low. For 17 films of silicon nitride, silicon and carbon at room temperature, it gave a median 0.7 of the measured value, and 0.4 to 1.0 for eight in ten. It told them apart no better than one constant does. Hydrogenated silicon came out at a third of the measured value, and a bulk diamond-like carbon at under a tenth. Three carbon films read 0.8 to 1.5 at room temperature, and 0.4 to 0.9 at 100 K.", "cautions": ["Some of these results are doubtful; see the notes after them."], "at_300_k_w_per_m_k": 0.73, "along_x_y_and_z_at_300_k_w_per_m_k": [0.727, 0.685, 0.778], "by_temperature_w_per_m_k": {"100 K": 0.414, "150 K": 0.558, "200 K": 0.644, "250 K": 0.697, "300 K": 0.73, "400 K": 0.768, "500 K": 0.787, "600 K": 0.798}, "notes_on_the_results": {"cautions": ["In this cell, halving or doubling the Gaussian changes the value at 100 K by 10%."]}}, "run_times": ["r²SCAN+rVV10 relaxation, perturbation theory and Allen–Feldman sums in our DFT code (103 atoms): 764 s on 16 vCPUs (AMD EPYC)."]}